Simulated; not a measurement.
{"formula": "Ba4In2O7", "space_group": "Cmcm", "property": "relaxed structure and formation energy", "method": {"name": "r²SCAN+rVV10", "program": "dft", "known_error": "On layered crystals in our tests, it missed measured formation enthalpies by 0.08 eV per atom and volumes by 1.9% on average. Its competing phases and elements may have used one too. Put on one zero, their energies agreed within 0.13 meV per atom in nine of ten, but about one magnetic run in fifty ended in another state."}, "notes": ["A learned potential took the relaxation's first steps, and DFT finished it. No distortion of lower symmetry was looked for, except any that an order of spins or orbitals brings, so the crystal may be unstable against one.", "The hull is built from a list of measured and predicted phases of these elements, in the same method. Most of those were relaxed by a learned potential and then loosely by DFT, which in a few left the potential's cell as it was.", "A label such as Ba1 counts that element's sites, in the structure's order.", "The formation energy is relative to bcc Ba, fcc In and O₂ molecules.", "The relaxed crystal is itself among the listed phases, one from the Materials Project.", "The gap of an oxide of Zn, Cd, In or tetravalent Sn in r²SCAN+rVV10 is often half the real one."], "caution": "Some of these results are doubtful; see the notes after them.", "structure": {"cell": {"a": 5.9, "b": 27.827, "c": 5.913}, "sites": [["Ba", "4c", 0, 0.0483, 0.25], ["Ba", "4c", 0, 0.1857, 0.25], ["Ba", "4c", 0, 0.3135, 0.25], ["Ba", "4c", 0, 0.4473, 0.25], ["In", "4c", 0, 0.611, 0.25], ["In", "4c", 0, 0.8754, 0.25], ["O", "4c", 0, 0.5369, 0.25], ["O", "4c", 0, 0.7941, 0.25], ["O", "4c", 0, 0.9545, 0.25], ["O", "16h", 0.2429, 0.3714, 0.5068]], "relaxed_in": "r²SCAN+rVV10", "before_relaxation": {"source": "a calculated one from the Alexandria database", "space_group": "Cmcm", "cell": {"a": 6.018, "b": 28.854, "c": 6.033}, "sites": [["Ba", "4c", 0, 0.0472, 0.25], ["Ba", "4c", 0, 0.1815, 0.25], ["Ba", "4c", 0, 0.3176, 0.25], ["Ba", "4c", 0, 0.4483, 0.25], ["In", "4c", 0, 0.6084, 0.25], ["In", "4c", 0, 0.8778, 0.25], ["O", "4c", 0, 0.536, 0.25], ["O", "4c", 0, 0.7997, 0.25], ["O", "4c", 0, 0.9552, 0.25], ["O", "16h", 0.2417, 0.3738, 0.5078]]}}, "values": {"formation_energy_eV_per_atom": -2.445, "energy_above_hull_meV_per_atom": 89, "cohesive_energy_eV_per_atom": 5.07, "band_gap_eV": 2.01, "gap_is_direct": false, "least_direct_gap_eV": 2.02, "density_g_per_cm3": 6.1, "volume_Å3_per_atom": 18.67, "magnetic_order": "none", "dimensions_of_bonding": 2, "is_polar": false, "nearest_neighbours_Å": {"In–O": 2.06, "Ba–O": 2.49}, "neighbours": {"Ba1": "9 O (1 at 2.61 and 8 at 2.96 to 3.06 Å)", "Ba2 and Ba3": "6 O (4 at 2.63 to 2.64 and 2 at 3.00 to 3.01 Å)", "Ba4": "9 O (1 at 2.49 and 8 at 2.96 to 2.99 Å)", "In1": "5 O (1 at 2.06 and 4 at 2.09 Å) [InO₅ square pyramid]", "In2": "6 O (4 at 2.15, 1 at 2.20 and 1 at 2.26 Å) [InO₆ octahedron]", "O1 and O3": "1 In at 2.06 to 2.20 Å and 5 Ba (1 at 2.49 to 2.61 and 4 at 2.96 to 2.99 Å)", "O2": "1 In at 2.26 Å and 4 Ba (2 at 3.00 and 2 at 3.01 Å)", "O4": "2 In at 2.09 and 2.15 Å (164° apart) and 4 Ba (2 at 2.63 to 2.64 and 2 at 2.97 to 3.06 Å)"}, "shortest_distances_of_other_pairs_Å": {"Ba–In": 3.37, "Ba–Ba": 3.56}, "lowest_mixture_of_other_formulas": [{"formula": "Ba3In2O6", "space_group": "I4/mmm", "share_of_atoms": 0.846, "formation_energy_eV_per_atom": -2.481, "structure_is_from": "the Materials Project"}, {"formula": "BaO", "space_group": "Fm-3m", "share_of_atoms": 0.154, "formation_energy_eV_per_atom": -2.831, "structure_is_from": "the Materials Project"}], "energy_above_that_mixture_meV_per_atom": 89}, "notes_on_the_results": {"notes": ["Through their 9 O, Ba1 and Ba4 each share faces with 5 Ba and 4 In, edges with 4 Ba, and corners with 8 Ba and 1 In. Through their 6 O, Ba2 and Ba3 each share faces with 1 Ba and 2 In, edges with 4 Ba and 2 In, and corners with 6 Ba (Ba–O–Ba 158 to 172°). Through its 5 O, In1 shares faces with 4 Ba, edges with 4 Ba, and corners with 1 Ba and 4 In (In–O–In 164°). Through its 6 O, In2 shares faces with 8 Ba, and corners with 1 Ba and 4 In (In–O–In 164°).", "The strongest bonds, judged by their lengths, form layers, and the shortest contact between those is Ba–Ba at 3.56 Å.", "Learned potentials relaxed some other structures of this formula and put them higher, and DFT didn't calculate them, so one may still be lower. The nearest is in space group I4mm, and is estimated to lie about 35 meV per atom higher.", "No moments survive from a start with parallel spins.", "The band gap is indirect, from a point near k = (0, 1, 0.2) to Γ. The least direct gap lies at Γ. Here k is in the reciprocal axes of the conventional cell."]}, "run_times": {"relaxation_and_ground_state": ["The learned potential PET-MAD, first guess at the structure, which DFT may not use (26 atoms): 11 s on 4 vCPUs (AMD EPYC).", "r²SCAN+rVV10 single point, 2 runs (26 atoms): 9 s (20 k-points, spin-polarised) and 11 s (80 k-points) on 16 vCPUs (AMD EPYC).", "r²SCAN+rVV10 relaxation (26 atoms, 20 k-points, 6 steps): 10 s on 16 vCPUs (AMD EPYC).", "r²SCAN+rVV10 single point with band energies, 2 runs (26 atoms, 20 k-points): 10 s (bands at 40 k-points) and 10 s (bands at 18 k-points) on 16 vCPUs (AMD EPYC).", "Together these used 14 vCPU-minutes."]}}